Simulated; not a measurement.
{"series": "P in place of C at the dislocations of 3C-SiC", "what_changes": "the dislocation", "about": "These values are gathered from the members' own records, and the series may have further members that aren't given here. A pair of members is compared in the methods that have both. The methods disagree on it if two put it in opposite orders, each by more than any stated margin, and it's otherwise too close to tell if one is within that margin. Signs are counted likewise. A percentage is null where the mean size is within the margin. Agreement between methods doesn't show that they're right.", "quantities": [{"quantity": "the binding energy at the best place found, with the Fermi level at mid-gap unless a note says otherwise, in eV (positive for attraction)", "methods_and_checks": ["Plane-wave PAW DFT, on periodic arrays of dislocations 1 to 4 nm apart. r²SCAN relaxed the structures, and the other methods are single points. This kind of calculation missed its small check against measurements. In Si, r²SCAN binds neutral O 44% and neutral B 90% more strongly than measured, and neutral Au 53% more weakly, though measurements average over sites. A weaker check of sites, mostly against images of nitride alloys, passed with 9 of 10: in eight cases in GaN, AlN and diamond (four from one experiment) r²SCAN puts the solute on the observed side of the core, as its size alone would, and in GaN it picks the dislocation that gathers more Al, but not the one that gathers more Mg. Binding energies in other hosts, and the charge levels, are unchecked."], "members": [{"member": "90° Shockley partial (C core; double period)", "note": "Its charge is +1 at the core and +1 in the perfect crystal.", "r²SCAN": 1.78, "HSE06": 1.79, "dielectric-dependent r²SCAN hybrid": 1.81}, {"member": "90° Shockley partial (Si core; double period)", "note": "Its charge is +1 at the core and +1 in the perfect crystal.", "r²SCAN": 1.6, "HSE06": 1.58, "dielectric-dependent r²SCAN hybrid": 1.64}, {"member": "30° Shockley partial (C core)", "note": "Its charge is +1 at the core and +1 in the perfect crystal.", "r²SCAN": 1.24, "HSE06": 1.24, "dielectric-dependent r²SCAN hybrid": 1.27}, {"member": "30° Shockley partial (Si core)", "note": "Its charge is +1 at the core and +1 in the perfect crystal.", "r²SCAN": 0.98, "HSE06": 0.97, "dielectric-dependent r²SCAN hybrid": 1.0}, {"member": "Lomer edge dislocation (C core)", "note": "Its charge is +1 at the core and +1 in the perfect crystal. Its record lists doubts.", "r²SCAN": 1.39, "HSE06": 1.41, "dielectric-dependent r²SCAN hybrid": 1.42}, {"member": "Lomer edge dislocation (Si core)", "note": "Its charge is +1 at the core and +1 in the perfect crystal. Its record lists doubts.", "r²SCAN": 3.19, "HSE06": 3.17, "dielectric-dependent r²SCAN hybrid": 3.27}, {"member": "perfect screw dislocation (glide set)", "note": "Its charge is +1 at the core and +1 in the perfect crystal.", "r²SCAN": 1.43, "HSE06": 1.4, "dielectric-dependent r²SCAN hybrid": 1.46}], "agreement": {"margin": 0.03, "all methods": {"on_each_member's_sign": {"agree": 7, "disagree": 0}, "on_each_pair's_order": {"agree": 20, "disagree": 0, "too_close_to_tell": 1}}, "HSE06 against r²SCAN": {"on_each_member's_sign": {"agree": 7, "disagree": 0}, "on_each_pair's_order": {"agree": 20, "disagree": 0, "too_close_to_tell": 1}, "mean_difference": -0.00714, "mean_absolute_difference_as_percent_of_the_mean_size": 0.9, "mean_absolute_difference_in_changes_between_members_as_percent_of_their_mean_size": 2.9}, "dielectric-dependent r²SCAN hybrid against r²SCAN": {"on_each_member's_sign": {"agree": 7, "disagree": 0}, "on_each_pair's_order": {"agree": 21, "disagree": 0}, "mean_difference": 0.0371, "mean_absolute_difference_as_percent_of_the_mean_size": 2.2, "mean_absolute_difference_in_changes_between_members_as_percent_of_their_mean_size": 2.5}}}]}